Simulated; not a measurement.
{"formula": "Sr3CrSbO7", "space_group": "I4mm", "property": "quasiparticle band gap", "method": {"name": "G₀W₀ from r²SCAN, without phonons or spin–orbit coupling, but for the values that name the coupling", "program": "VASP 6.6.1", "known_error": "In our tests on 16 magnetic insulators of 3d metals, G₀W₀ from r²SCAN missed the measured gap, mostly an optical one, by 0.35 eV on average and by 1.1 at worst, and was usually too narrow."}, "notes": ["The d orbitals of Cr are filled as in the ground state, but neither r²SCAN nor G₀W₀ has a U.", "Whether the gap is direct is judged in the zone of the magnetic cell, which is twice as large as the crystal's primitive cell and folds its bands.", "VASP gives the quasiparticle levels, in the ground state's magnetic order, and our own scripts extrapolate them in k-points and basis and interpolate them between k-points.", "The remaining notes are on the crystal's structure and ground state.", "r²SCAN+U can choose the wrong magnetic order, or give one to a crystal that really has none."], "structure": {"cell": {"a": 3.942, "c": 20.743}, "sites": [["Sr", "2a", 0, 0, 0], ["Sr", "2a", 0, 0, 0.1628], ["Sr", "2a", 0, 0, 0.3712], ["Cr", "2a", 0, 0, 0.5773], ["Sb", "2a", 0, 0, 0.7765], ["O", "2a", 0, 0, 0.483], ["O", "2a", 0, 0, 0.6845], ["O", "2a", 0, 0, 0.8719], ["O", "4b", 0, 0.5, 0.0828], ["O", "4b", 0, 0.5, 0.2808]], "relaxed_in": "r²SCAN+U (U = 1 eV on Cr)", "starting_structure": "a calculated one, made by putting other elements into a structure from the Materials Project or the Crystallography Open Database and relaxing it with the learned potential PET-OMat"}, "values": {"band_gap_eV": 1.51, "gap_type": "indirect", "least_direct_gap_eV": 1.87, "numerical_error_eV": 0.17, "band_gap_with_spin_orbit_eV": 1.52, "band_gap_in_r²SCAN_eV": 0.37, "quasiparticle_weight_at_valence_top": 0.72, "quasiparticle_weight_at_conduction_bottom": 0.81}, "ground_state": {"method": "r²SCAN+U", "program": "our DFT code", "energy_above_hull_meV_per_atom": 22, "band_gap_eV": 0.76, "band_gap_with_spin_orbit_eV": 0.77, "magnetic_order": "antiferromagnetic"}, "notes_on_the_results": {"notes": ["By their charge within the atoms' spheres, the states at the top are 65% Cr d and 24% O p, and those at the bottom 29% Sb s, 28% O p and 12% O s. At the k-points that were calculated, the lowest empty level with 35% or more of its charge in d orbitals lies 2.55 eV above the bottom. It has 46% in them, with most on Sr. In r²SCAN that margin is 2.07 eV. In these runs r²SCAN's own gap is 0.37 eV. The electrons' permittivity ε∞, in the RPA on r²SCAN's orbitals, is 4.1 on the finest mesh, and 4.3 on the one before. The quasiparticles' weights Z are 0.72 at the top and 0.81 at the bottom.", "Convergence: meshes of 4 and 8 k-points, with the screening and the empty bands cut off at 100 eV, put the two edge states 1.59 eV apart. Extrapolating the mesh changes that by −0.02 eV, and extrapolating the basis by −0.06 eV. These steps are numerical, and only their sum is G₀W₀'s gap. The basis's effect was found on a coarse mesh, in the chemical cell with parallel spins, with cutoffs of up to 350 eV, and carried to these states by a fit on their orbitals. The gap's numerical error is about ±0.17 eV, mostly from the basis.", "With spin–orbit coupling and the spins along c, the gap is 1.52 eV and the lowest empty d level lies 2.55 eV above the bottom. The shifts are those of like states in self-consistent r²SCAN+U, at the edges' k-points and others near them in energy. That run has a U of 4 eV, starts from the collinear filling of the d orbitals, and tries no other."]}, "run_times": {"this_property": ["VASP, G₀W₀@r²SCAN quasiparticle energies with ground states in r²SCAN+U and r²SCAN, 2 runs (100 eV screening cutoff, spin-polarised): 4.5 min (12 atoms, 9 k-points, 416 bands) and 18 min (24 atoms, 4 k-points, 848 bands) on 16 vCPUs (AMD EPYC).", "VASP, G₀W₀@r²SCAN quasiparticle energies with ground states in r²SCAN+U and r²SCAN, 3 runs (spin-polarised): from 28 min (24 atoms, 2×2×2 k-mesh, 832 bands, 100 eV screening cutoff) to 2.8 h (12 atoms, 9 k-points, 2,464 bands, 350 eV screening cutoff) on 32 vCPUs (AMD EPYC), summing to 3.9 h.", "VASP, r²SCAN+U band energies with and without spin–orbit coupling, including ground states in r²SCAN+U and r²SCAN (24 atoms, 4 k-points, spin-polarised): 29 min on 16 vCPUs (AMD EPYC).", "Together these used 138 vCPU-hours."]}}